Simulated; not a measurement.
{"material": "AlN/Al₀.₁₂₅Ga₀.₈₇₅N on Al₀.₀₆₂₅Ga₀.₉₃₇₅N(0001)", "family": "junctions of wurtzite nitrides and oxides", "design": {"substrate": "Al0.0625Ga0.9375N", "face": "0001", "first": "AlN", "second": "Al0.125Ga0.875N"}, "junction": "AlN/Al₀.₁₂₅Ga₀.₈₇₅N on Al₀.₀₆₂₅Ga₀.₉₃₇₅N(0001)", "substrate": "Al0.0625Ga0.9375N", "face": "0001", "method": "VASP. Each layer is strained to the substrate's lattice and relaxed in r²SCAN+rVV10. Its band edges are HSE06's, plus the shift that spin–orbit coupling gives the valence edge in r²SCAN. A superlattice of the two, relaxed in r²SCAN, lines them up. An alloy's conduction edge is the centre of its lowest unfolded valley.", "check_against_measurements": {"summary": "Against ten measured wurtzite junctions, all with GaN or ZnO as one side, changes in the barrier for holes were worse than predicting none. That comes from ScAlN on GaN, which missed a second-hand value (Jin et al., 2020, as quoted by Lonergan et al., 2026) by 0.79 eV. Our DFT code gives the same barrier within 0.01, and the cause is unchecked. Scandium was left out of these rules after that was seen. The other nine missed by 0.07 on average, where their measured barriers average only 0.11 and none is over 0.25, so they miss the bar too. Of four barriers for electrons, two came out at about half the measured value, and one at over twice it. Larger barriers are unchecked, and the gaps weren't scored.", "properties": {"barrier for electrons": {"bar": "missed, with only four measured junctions against the six needed, which were 0.18 eV off on barriers that average 0.33", "least_change_taken_as_resolved": "0.35 eV"}, "barrier for holes": {"bar": "missed, with an error in a change of 0.25 eV, or 0.09 without one junction with scandium, where predicting no change has 0.17 and the bar is half of that", "least_change_taken_as_resolved": "0.35 eV"}}, "failed": {"barrier for holes, counting one junction with scandium, which was then left out of the family": "an error in a change of 0.25 eV, against a bar of 0.09 and 0.17 for predicting no change"}}, "limits": "The atoms are at rest and the interfaces abrupt. Each layer is taken as coherent and uniform, whether or not it could be grown so. This method's gaps are mostly too small, by up to about 0.3 eV in cubic III–V compounds, 0.5 in cubic II–VI ones and 0.9 in ZnO, so it can close a narrow gap that is really open. On this polar face the layers' polarisation gives them fields. The barriers are the steps at the interfaces, without those. An alloy's small cell can split its top valence bands without any strain, which lifts its valence edge. The small cell also mixes the valleys, so the conduction edge can lie 0.3 eV above the cell's lowest level, and is then uncertain by about 0.1. The line-up is the mean over two cuts of the alloy's cell, of which the first is shown.", "definition": "A barrier is the step in energy that a carrier meets in passing from the first layer into the second, as the mean of the superlattice's two interfaces. For electrons it is the second layer's conduction edge less the first's, and for holes the first layer's valence edge less the second's.", "barriers_eV": {"HSE06": {"electrons": -1.218, "holes": -0.419}, "HSE06 with spin–orbit coupling": {"electrons": -1.218, "holes": -0.419}}, "alignment_as_calculated": "of type I, with both carriers in the second layer", "fields_along_0001_in_the_superlattices_layers_MV_per_cm": [5.7, -5.1], "first_layer": {"material": "AlN", "cell": "four atoms", "unstrained_a_by_Vegards_law_A": 3.102, "mean_strain_in_plane_percent": 2.42, "strain_along_growth_axis_percent": -1.46, "mean_tensile_stress_in_plane_GPa": 10.8, "mean_bond_lengths_A": {"Al–N": 1.911}, "band_gap_eV": {"HSE06": 5.114, "HSE06 with spin–orbit coupling": 5.115}, "HSE06_valleys_above_conduction_edge_eV": {"Γ": [-0.0], "U": [1.02, 1.02, 1.02], "K": [1.22], "M": [1.55, 1.55, 1.55]}, "r2SCAN_splitting_of_top_two_valence_bands_eV": 0.513, "structure_before_relaxing": {"cell_A": [[3.177, 0.0, 0.0], [-1.588, 2.751, 0.0], [0.0, 0.0, 4.899]], "symbols": ["Al", "N", "Al", "N"], "positions_A": [[-0.0, 1.834, 1.225], [-0.0, 1.834, 3.062], [1.588, 0.917, 3.674], [1.588, 0.917, 0.612]]}, "structure_after_relaxing": {"cell_A": [[3.177, 0.0, 0.0], [-1.588, 2.751, 0.0], [0.0, 0.0, 4.898]], "symbols": ["Al", "N", "Al", "N"], "positions_A": [[0.0, 1.834, 1.191], [-0.0, 1.834, 3.094], [1.588, 0.917, 3.64], [1.588, 0.917, 0.645]]}}, "second_layer": {"material": "Al0.125Ga0.875N", "cell": "one special quasirandom structure of 32 atoms", "unstrained_a_by_Vegards_law_A": 3.172, "mean_strain_in_plane_percent": 0.16, "strain_along_growth_axis_percent": -0.02, "mean_tensile_stress_in_plane_GPa": 0.9, "mean_bond_lengths_A": {"Al–N": 1.897, "Ga–N": 1.948}, "band_gap_eV": {"HSE06": 3.478, "HSE06 with spin–orbit coupling": 3.478}, "HSE06_valleys_above_conduction_edge_eV": {"Γ": [0.0], "U": [2.01, 2.02, 2.01], "K": [2.83], "M": [2.9, 2.91, 2.9]}, "r2SCAN_splitting_of_top_two_valence_bands_by_strain_and_the_cells_low_symmetry_eV": 0.007, "structure_before_relaxing": {"cell_A": [[6.354, 0.0, 0.0], [-3.177, 5.503, 0.0], [0.0, 0.0, 10.3]], "symbols": ["Al", "N", "Ga", "N", "Ga", "N", "Ga", "N", "Ga", "N", "Al", "N", "Ga", "N", "Ga", "N", "Ga", "N", "Ga", "N", "Ga", "N", "Ga", "N", "Ga", "N", "Ga", "N", "Ga", "N", "Ga", "N"], "positions_A": [[-0.0, 1.834, 1.288], [-0.0, 1.834, 3.219], [1.588, 0.917, 3.863], [1.588, 0.917, 0.644], [-0.0, 1.834, 6.438], [-0.0, 1.834, 8.369], [1.588, 0.917, 9.013], [1.588, 0.917, 5.794], [-1.588, 4.586, 1.288], [-1.588, 4.586, 3.219], [-0.0, 3.668, 3.863], [-0.0, 3.668, 0.644], [-1.588, 4.586, 6.438], [-1.588, 4.586, 8.369], [-0.0, 3.668, 9.013], [-0.0, 3.668, 5.794], [3.177, 1.834, 1.288], [3.177, 1.834, 3.219], [4.766, 0.917, 3.863], [4.766, 0.917, 0.644], [3.177, 1.834, 6.438], [3.177, 1.834, 8.369], [4.766, 0.917, 9.013], [4.766, 0.917, 5.794], [1.588, 4.586, 1.288], [1.588, 4.586, 3.219], [3.177, 3.668, 3.863], [3.177, 3.668, 0.644], [1.588, 4.586, 6.438], [1.588, 4.586, 8.369], [3.177, 3.668, 9.013], [3.177, 3.668, 5.794]]}, "structure_after_relaxing": {"cell_A": [[6.354, 0.0, 0.0], [-3.177, 5.503, 0.0], [0.0, 0.0, 10.308]], "symbols": ["Al", "N", "Ga", "N", "Ga", "N", "Ga", "N", "Ga", "N", "Al", "N", "Ga", "N", "Ga", "N", "Ga", "N", "Ga", "N", "Ga", "N", "Ga", "N", "Ga", "N", "Ga", "N", "Ga", "N", "Ga", "N"], "positions_A": [[0.0, 1.837, 1.291], [-0.0, 1.876, 3.191], [1.582, 0.92, 3.85], [1.551, 0.936, 0.675], [0.0, 1.841, 6.428], [-0.0, 1.837, 8.375], [1.584, 0.918, 9.024], [1.586, 0.918, 5.8], [-1.585, 4.585, 1.292], [-1.554, 4.566, 3.246], [-0.0, 3.663, 3.844], [0.0, 3.627, 0.669], [-1.58, 4.582, 6.427], [-1.583, 4.586, 8.382], [-0.0, 3.665, 9.026], [0.0, 3.665, 5.742], [3.177, 1.833, 1.282], [3.177, 1.835, 3.226], [4.772, 0.92, 3.85], [4.803, 0.936, 0.675], [3.177, 1.832, 6.437], [3.177, 1.831, 8.391], [4.77, 0.918, 9.024], [4.768, 0.918, 5.8], [1.585, 4.585, 1.292], [1.554, 4.566, 3.246], [3.177, 3.671, 3.859], [3.177, 3.672, 0.654], [1.58, 4.582, 6.427], [1.583, 4.586, 8.382], [3.177, 3.67, 9.013], [3.177, 3.668, 5.808]]}}, "superlattice_before_relaxing": {"cell_A": [[6.354, 0.0, 0.0], [-3.177, 5.503, 0.0], [0.0, 0.0, 30.156]], "symbols": ["Al", "N", "Al", "N", "Al", "N", "Al", "N", "Al", "N", "Al", "N", "Al", "N", "Al", "N", "Al", "N", "Al", "N", "Al", "N", "Al", "N", "Al", "N", "Al", "N", "Al", "N", "Al", "N", "Al", "N", "Al", "N", "Al", "N", "Al", "N", "Al", "N", "Al", "N", "Al", "N", "Al", "N", "Al", "N", "Ga", "N", "Ga", "N", "Ga", "N", "Ga", "N", "Al", "N", "Ga", "N", "Ga", "N", "Ga", "N", "Ga", "N", "Ga", "N", "Ga", "N", "Ga", "N", "Ga", "N", "Ga", "N", "Ga", "N", "Al", "N", "Ga", "N", "Ga", "N", "Al", "N", "Ga", "N", "Ga", "N", "Ga", "N", "Ga", "N"], "positions_A": [[0.0, 1.834, 1.191], [0.0, 1.834, 3.094], [1.588, 0.917, 3.64], [1.588, 0.917, 0.645], [0.0, 1.834, 6.089], [0.0, 1.834, 7.992], [1.588, 0.917, 8.538], [1.588, 0.917, 5.543], [0.0, 1.834, 10.987], [0.0, 1.834, 12.889], [1.588, 0.917, 13.436], [1.588, 0.917, 10.441], [-1.588, 4.586, 1.191], [-1.588, 4.586, 3.094], [-0.0, 3.668, 3.64], [-0.0, 3.668, 0.645], [-1.588, 4.586, 6.089], [-1.588, 4.586, 7.992], [-0.0, 3.668, 8.538], [-0.0, 3.668, 5.543], [-1.588, 4.586, 10.987], [-1.588, 4.586, 12.889], [-0.0, 3.668, 13.436], [-0.0, 3.668, 10.441], [3.177, 1.834, 1.191], [3.177, 1.834, 3.094], [4.766, 0.917, 3.64], [4.766, 0.917, 0.645], [3.177, 1.834, 6.089], [3.177, 1.834, 7.992], [4.766, 0.917, 8.538], [4.766, 0.917, 5.543], [3.177, 1.834, 10.987], [3.177, 1.834, 12.889], [4.766, 0.917, 13.436], [4.766, 0.917, 10.441], [1.588, 4.586, 1.191], [1.588, 4.586, 3.094], [3.177, 3.668, 3.64], [3.177, 3.668, 0.645], [1.588, 4.586, 6.089], [1.588, 4.586, 7.992], [3.177, 3.668, 8.538], [3.177, 3.668, 5.543], [1.588, 4.586, 10.987], [1.588, 4.586, 12.889], [3.177, 3.668, 13.436], [3.177, 3.668, 10.441], [0.0, 1.837, 15.984], [-0.0, 1.876, 17.884], [1.582, 0.92, 18.543], [1.551, 0.936, 15.368], [-0.0, 1.841, 21.121], [0.0, 1.837, 23.068], [1.584, 0.918, 23.717], [1.586, 0.918, 20.493], [-1.585, 4.585, 15.985], [-1.554, 4.566, 17.939], [0.0, 3.663, 18.537], [0.0, 3.627, 15.362], [-1.58, 4.582, 21.12], [-1.583, 4.586, 23.075], [-0.0, 3.665, 23.719], [0.0, 3.665, 20.435], [3.177, 1.833, 15.975], [3.177, 1.835, 17.919], [4.772, 0.92, 18.543], [4.803, 0.936, 15.368], [3.177, 1.832, 21.13], [3.177, 1.831, 23.084], [4.77, 0.918, 23.717], [4.768, 0.918, 20.493], [1.585, 4.585, 15.985], [1.554, 4.566, 17.939], [3.177, 3.671, 18.552], [3.177, 3.672, 15.347], [1.58, 4.582, 21.12], [1.583, 4.586, 23.075], [3.177, 3.67, 23.706], [3.177, 3.668, 20.501], [0.0, 1.837, 26.292], [-0.0, 1.876, 28.192], [1.582, 0.92, 28.851], [1.551, 0.936, 25.676], [-1.585, 4.585, 26.293], [-1.554, 4.566, 28.247], [0.0, 3.663, 28.845], [0.0, 3.627, 25.671], [3.177, 1.833, 26.283], [3.177, 1.835, 28.228], [4.772, 0.92, 28.851], [4.803, 0.936, 25.676], [1.585, 4.585, 26.293], [1.554, 4.566, 28.247], [3.177, 3.671, 28.86], [3.177, 3.672, 25.655]]}, "superlattice_after_relaxing": {"cell_A": [[6.354, 0.0, 0.0], [-3.177, 5.503, 0.0], [0.0, 0.0, 30.156]], "symbols": ["Al", "N", "Al", "N", "Al", "N", "Al", "N", "Al", "N", "Al", "N", "Al", "N", "Al", "N", "Al", "N", "Al", "N", "Al", "N", "Al", "N", "Al", "N", "Al", "N", "Al", "N", "Al", "N", "Al", "N", "Al", "N", "Al", "N", "Al", "N", "Al", "N", "Al", "N", "Al", "N", "Al", "N", "Al", "N", "Ga", "N", "Ga", "N", "Ga", "N", "Ga", "N", "Al", "N", "Ga", "N", "Ga", "N", "Ga", "N", "Ga", "N", "Ga", "N", "Ga", "N", "Ga", "N", "Ga", "N", "Ga", "N", "Ga", "N", "Al", "N", "Ga", "N", "Ga", "N", "Al", "N", "Ga", "N", "Ga", "N", "Ga", "N", "Ga", "N"], "positions_A": [[-0.0, 1.84, 1.192], [-0.0, 1.838, 3.085], [1.588, 0.916, 3.646], [1.586, 0.919, 0.648], [-0.0, 1.834, 6.101], [-0.0, 1.834, 7.994], [1.589, 0.917, 8.555], [1.588, 0.916, 5.539], [-0.0, 1.834, 11.007], [0.0, 1.833, 12.896], [1.584, 0.918, 13.466], [1.589, 0.917, 10.448], [-1.582, 4.583, 1.186], [-1.585, 4.584, 3.082], [-0.0, 3.669, 3.65], [-0.0, 3.665, 0.592], [-1.589, 4.585, 6.101], [-1.589, 4.585, 7.994], [-0.0, 3.668, 8.555], [-0.0, 3.668, 5.541], [-1.587, 4.586, 11.01], [-1.586, 4.587, 12.903], [-0.0, 3.665, 13.461], [-0.0, 3.669, 10.447], [3.177, 1.834, 1.197], [3.177, 1.833, 3.088], [4.766, 0.916, 3.646], [4.768, 0.919, 0.648], [3.177, 1.834, 6.1], [3.177, 1.834, 7.993], [4.765, 0.917, 8.555], [4.766, 0.916, 5.539], [3.177, 1.832, 11.013], [3.177, 1.831, 12.907], [4.77, 0.918, 13.466], [4.765, 0.917, 10.448], [1.582, 4.583, 1.186], [1.585, 4.584, 3.082], [3.177, 3.669, 3.643], [3.177, 3.668, 0.655], [1.589, 4.585, 6.101], [1.589, 4.585, 7.994], [3.177, 3.668, 8.557], [3.177, 3.669, 5.538], [1.587, 4.586, 11.01], [1.586, 4.587, 12.903], [3.177, 3.67, 13.456], [3.177, 3.668, 10.451], [0.0, 1.837, 15.974], [0.0, 1.876, 17.884], [1.581, 0.92, 18.529], [1.551, 0.936, 15.363], [0.0, 1.841, 21.107], [0.0, 1.837, 23.068], [1.584, 0.917, 23.705], [1.586, 0.918, 20.491], [-1.584, 4.584, 15.975], [-1.553, 4.566, 17.94], [0.0, 3.662, 18.526], [0.0, 3.627, 15.354], [-1.58, 4.582, 21.104], [-1.583, 4.586, 23.073], [0.0, 3.666, 23.707], [0.0, 3.665, 20.433], [3.177, 1.833, 15.967], [3.177, 1.835, 17.921], [4.773, 0.92, 18.529], [4.803, 0.936, 15.363], [3.177, 1.831, 21.115], [3.177, 1.831, 23.082], [4.77, 0.917, 23.705], [4.768, 0.918, 20.491], [1.584, 4.584, 15.975], [1.554, 4.566, 17.94], [3.177, 3.671, 18.539], [3.177, 3.671, 15.343], [1.58, 4.582, 21.104], [1.583, 4.586, 23.073], [3.177, 3.671, 23.69], [3.177, 3.668, 20.501], [0.0, 1.838, 26.279], [0.0, 1.878, 28.189], [1.581, 0.922, 28.837], [1.55, 0.936, 25.677], [-1.585, 4.585, 26.282], [-1.553, 4.567, 28.249], [0.0, 3.663, 28.835], [0.0, 3.628, 25.672], [3.177, 1.834, 26.267], [3.177, 1.836, 28.224], [4.773, 0.922, 28.837], [4.804, 0.936, 25.677], [1.585, 4.585, 26.282], [1.553, 4.567, 28.249], [3.177, 3.671, 28.848], [3.177, 3.673, 25.653]]}, "run_times": ["r²SCAN+rVV10 relaxation of a strained layer in VASP, 2 runs (4 to 32 atoms): 126 to 1,092 s each on 16 vCPUs (AMD EPYC).", "r²SCAN and HSE06 levels of a strained layer in VASP, 2 runs (4 to 32 atoms): 84 to 2,245 s each on 16 vCPUs (AMD EPYC, Intel Xeon).", "r²SCAN levels of a strained layer, without and with spin–orbit coupling, in VASP, 2 runs (4 to 32 atoms): 33 to 1,135 s each on 16 vCPUs (AMD EPYC).", "r²SCAN relaxation of the superlattice in VASP, 2 runs (96 atoms): 751 to 932 s each on 60 vCPUs (AMD EPYC, Intel Xeon)."]}